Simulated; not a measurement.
{"formula": "AgSnAsS4", "space_group": "Imma", "property": "Mössbauer parameters", "of": {"nucleus": "119Sn"}, "method": {"name": "r²SCAN", "program": "dft", "known_error": "In our tests its isomer shifts missed 27 measured ones by 0.12 mm/s on average, and its splittings were typically a quarter off, and too large for tin(II)."}, "notes": ["The parameters are for atoms at rest. Velocities are for the γ ray of 23.87 keV. The splitting has the sign of eQVzz, for the excited level's tabulated quadrupole moment Q of −132 mb (Stone, IAEA, INDC(NDS)-0833, 2021).", "The isomer shift is against CaSnO₃ or SnO₂, from the density at the nucleus by a straight line that is fitted to the measured shifts of 27 sites. How well it ranks similar crystals hasn't been tested.", "Spin–orbit coupling is left out, which can move the gradients at and beside Sn. In our tests it moved some heavy elements' by next to nothing, and Bi's in Bi₂Se₃ by over half.", "The remaining notes are on the crystal's structure and ground state.", "r²SCAN puts Cu's and Ag's filled d levels too high, so such a compound's gap is typically 0.6 to 1.1 eV too narrow, and can close."], "values": {"sites": {"Sn": {"isomer_shift_mm_per_s": 1.18, "quadrupole_splitting_mm_per_s": 0.41, "Vzz_1e21_V_per_m2": -4.83, "asymmetry": 0.42, "Vzz_axis": "towards a neighbouring S"}}}, "structure": {"cell": {"a": 7.584, "b": 7.677, "c": 10.659}, "sites": [["Ag", "4e", 0, 0.25, 0.6339], ["Sn", "4a", 0, 0, 0], ["As", "4c", 0.25, 0.25, 0.25], ["S", "8h", 0, 0.0196, 0.2384], ["S", "8i", 0.2315, 0.25, 0.0051]], "relaxed_in": "r²SCAN", "starting_structure": "a calculated one from the Alexandria database"}, "ground_state": {"method": "r²SCAN", "program": "dft", "energy_above_hull_meV_per_atom": 53, "magnetic_order": "none"}, "notes_on_the_results": {"notes": ["By Löwdin's projections, Sn's valence shell holds 1.19 s and 1.95 p electrons, of which the p orbital along the axis of Vzz holds 0.66 electrons, and the two across it 0.65 each on average. These counts move charge from anions to cations, so they compare only between sites with like neighbours, and to about 0.03 electron. In our tests an imbalance of under 0.2 electron followed the gradient poorly. In a few test crystals an s electron was worth about +3.6 mm/s of shift, and a p electron −0.4."]}, "run_times": {"this_property": ["r²SCAN single point with electric field gradients (14 atoms, 5×5×5 k-mesh): 13 s on 4 vCPUs (AMD EPYC).", "r²SCAN single point (14 atoms, 5×5×5 k-mesh): 21 s on 4 vCPUs (AMD EPYC).", "Together these used 2.3 vCPU-minutes."]}}